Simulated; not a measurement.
{"formula": "KAsSeO6", "space_group": "P312", "property": "effective masses", "method": {"name": "r²SCAN without spin–orbit coupling or phonons, as the bare bands' conductivity masses, averaged over each edge's carriers at 300 K", "program": "The DFT code and BoltzTraP2 26.3.1", "known_error": "We have no test on bands as narrow as its holes', whose masses depend strongly on the functional, and whose real carriers often hop as small polarons, while in our tests the electrons' masses of 12 semiconductors were 8% off HSE06's."}, "notes": ["A carrier's mass is the harmonic mean over directions.", "The distance to the next band is the least at one k-point, among the states within 0.1 eV of the edge.", "Values are capped at 50 mₑ. A heavier mass is only rough, and the interpolation's noise can make it far too light.", "Coordinates of k are in the reciprocal axes of the conventional cell.", "The remaining notes are on the crystal's structure and ground state.", "The gap in r²SCAN is typically 20 to 30% too narrow, by our tests."], "structure": {"cell": {"a": 4.815, "c": 6.081}, "sites": [["K", "1a", 0, 0, 0], ["As", "1d", "1/3", "2/3", 0.5], ["Se", "1f", "2/3", "1/3", 0.5], ["O", "6l", 0.3829, 0.005, 0.3304]], "relaxed_in": "r²SCAN", "starting_structure": "a calculated one from the Alexandria database"}, "values": {"electron_mass_mₑ": 0.68, "electron_masses_by_direction_mₑ": {"in the ab plane": 0.56, "along c": 1.3}, "electron_density_of_states_mass_mₑ": 0.7, "effective_density_of_conduction_states_at_300_K_per_cm3": 1.5e+19, "conduction_bottom_at": "Γ", "distance_to_the_next_conduction_band_eV": 2.07, "hole_mass_mₑ": 11, "hole_masses_by_direction_mₑ": {"in the ab plane": 7.8, "along c": "over 50"}, "hole_density_of_states_mass_mₑ": 28, "effective_density_of_valence_states_at_300_K_per_cm3": 3.8e+21, "valence_top_at": "near k = (0.56, −0.11, 0.24)", "distance_to_the_next_valence_band_eV": 0.01}, "ground_state": {"method": "r²SCAN", "program": "dft", "energy_above_hull_meV_per_atom": 29, "magnetic_order": "none"}, "notes_on_the_results": {"notes": ["Holes, whose edge lies at a point near k = (0.56, −0.11, 0.24): 7.76 mₑ in the ab plane and 63 along c, with a harmonic mean of 11.0. Their density-of-states mass, with all bands and valleys, is 28.5 mₑ. At the edge's own wavevector, the next band lies 0.19 eV lower. Among the states within 0.1 eV of the edge, that vertical distance falls to about 0.01 eV."]}, "run_times": {"this_property": ["r²SCAN single point with band energies, 3 runs (9 atoms, 81 k-points): from 7 s (bands at 1 k-point) to 13 s (bands at 56 k-points) on 4 vCPUs (AMD EPYC), summing to 29 s.", "r²SCAN single point with band energies, 3 runs (9 atoms, 81 k-points): from 11 s to 20 s (both of those: bands at 320 k-points) on 16 vCPUs (Intel Xeon), summing to 44 s.", "BoltzTraP2, band interpolation and Boltzmann transport (9 atoms, 5 bands, 372 irreducible k-points): 7 s on 4 vCPUs (AMD EPYC).", "Together these used 14 vCPU-minutes."]}}